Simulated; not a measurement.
{"formula": "LiZnP", "space_group": "F-43m", "property": "relaxed structure and ground state", "method": {"name": "r²SCAN+D3", "program": "dft", "in_general": "The crystal is relaxed with density functional theory in a plane-wave PAW code, using r²SCAN+D3, with spin. That is r²SCAN, a meta-GGA functional, with the D3(BJ) correction for dispersion forces. DFT starts from a learned potential's guess (PET-MAD or PET-OMat) where that lies near the starting structure, and from the starting structure too where the guess goes far. A few collinear magnetic orders are tried wherever a moment survives, and the relaxation keeps the starting symmetry unless such an order lowers it. All this is at 0 K, for perfectly ordered crystals, without zero-point energy, spin–orbit coupling or a Hubbard U. D3 adds an attraction between pairs of atoms, whose strength goes by their elements and their numbers of neighbours. It is used with Becke–Johnson damping and without its three-body term. D4 has one, but its pair terms differ too, since they depend on charges and have other fitted numbers. In the binding between layers, chains or molecules, that difference outweighed the triples in about half of 38 crystals that we compared. For some elements the pairs' strength can change abruptly with the number of neighbours, which put steps of up to 75 meV per atom in the energies of their measured crystals as we scaled the cells. Such steps turned up with Cr, Mn, Fe, Co, Ni, Ge, Mo, Tc, Ru, Pd, In, Sn, W, Re, Tl and Pb, though seldom with some of them."}, "values": {"volume_Å3_per_atom": 15.1, "density_g_per_cm3": 3.79, "formation_energy_eV_per_atom": -0.671, "band_gap_eV": 1.54, "least_direct_gap_eV": 2.31, "magnetic_order": "none"}, "structure": {"cell": {"a": 5.659}, "sites": [["Li", "4a", 0, 0, 0], ["Zn", "4b", 0.5, 0.5, 0.5], ["P", "4c", 0.25, 0.25, 0.25]], "relaxed_in": "r²SCAN+D3", "starting_structure": "a measured one from the Crystallography Open Database", "before_relaxation": {"space_group": "F-43m", "cell": {"a": 5.779}, "sites": [["Li", "4a", 0, 0, 0], ["Zn", "4b", 0.5, 0.5, 0.5], ["P", "4c", 0.25, 0.25, 0.25]]}}, "measured": ["Measured at an unlisted temperature: a = 5.779 Å (Monatshefte für Chemie 80, 734, 1949; COD 1538772). The relaxed volume is 6.1% smaller."], "notes_on_the_results": {"notes": ["Relaxed LiZnP: space group F-43m, 3 atoms in the primitive cell, 15.10 Å³ per atom, 3.79 g/cm³", "Neighbours: Li has 4 P at 2.45 Å and 6 Zn at 2.83 Å [LiP₄ tetrahedron]. Zn has 4 P at 2.45 Å and 6 Li at 2.83 Å [ZnP₄ tetrahedron]. P has 4 Zn at 2.45 Å and 4 Li at 2.45 Å [PZn₄Li₄ cube].", "Formation energy: −0.671 eV per atom, from bcc Li (space group Im-3m), hcp Zn (space group P6_3/mmc) and black P (space group Cmce; measured enthalpies start from red P or else from white P, which lies higher).", "Magnetism: no moments survive from a start with parallel spins.", "Band gap (r²SCAN+D3): 1.54 eV, indirect, from Γ to X. The least direct gap is 2.31 eV, at Γ."]}, "run_times": {"this_calculation": ["r²SCAN+D3 single point, 2 runs (3 atoms): 3 s (9×9×9 k-mesh) and 4 s (6×6×6 k-mesh, spin-polarised) on 4 vCPUs (AMD EPYC).", "r²SCAN+D3 relaxation (3 atoms, 6×6×6 k-mesh, 4 steps): 3 s on 4 vCPUs (AMD EPYC).", "r²SCAN+D3 single point with band energies, 2 runs (3 atoms, 6×6×6 k-mesh): 3 s (bands at 52 k-points) and 3 s (bands at 5 k-points) on 4 vCPUs (AMD EPYC).", "s-dftd3, D3 dispersion energies at several volumes (3 atoms): 1 s on 4 vCPUs (AMD EPYC).", "Together these used 68 vCPU-seconds."]}}